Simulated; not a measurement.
{"formula": "Sn3TeSe2", "space_group": "Immm", "property": "band gap", "method": {"name": "HSE06, without phonons or spin–orbit coupling, but for the values that name the coupling", "program": "dft", "known_error": "In our tests HSE06 closed several narrow gaps, of up to 0.3 eV, and an optical one of 0.75 eV. A zero can also be false where the real crystal has a lower symmetry."}, "notes": ["The calculation keeps the crystal's symmetry, so it could miss a gap that needs orbitals or charges to order, or atoms to pair.", "The change that spin–orbit coupling makes to the gap is from HSE06 made self-consistent with it.", "A gap that the coupling opens usually lies between inverted bands.", "The remaining notes are on the crystal's structure and ground state.", "The ground state's two gaps alone don't show whether spin–orbit coupling has inverted the bands."], "caution": "The crystal's structure or ground state is in some doubt; see the notes after the results.", "values": {"band_gap_eV": 0.0, "band_gap_with_spin_orbit_eV": 0.16}, "structure": {"cell": {"a": 4.314, "b": 6.13, "c": 12.916}, "sites": [["Sn", "2a", 0, 0, 0], ["Sn", "4i", 0, 0, 0.3234], ["Te", "2d", 0.5, 0, 0.5], ["Se", "4j", 0.5, 0, 0.1628]], "relaxed_in": "r²SCAN+rVV10", "starting_structure": "a calculated one from the Alexandria database"}, "ground_state": {"method": "r²SCAN+rVV10", "program": "dft", "energy_above_hull_meV_per_atom": 46, "band_gap_eV": 0.0, "band_gap_with_spin_orbit_eV": 0.16, "magnetic_order": "none"}, "notes_on_the_results": {"notes": ["The bands touch, cross or nearly do, so any gap is under 0.05 eV.", "The band edges aren't followed once the gap has closed, so how far the bands overlap or have crossed is unknown.", "The remaining notes are on the crystal's structure and ground state.", "Another structure of this formula, one from OQMD in space group P-3m1, lies 13 meV per atom below the crystal.", "The ground state's bands, in r²SCAN+rVV10, touch or overlap only slightly, and that functional can close a real gap."]}, "run_times": {"this_property": ["HSE06 single point with band energies (6 atoms, 135 k-points, bands at 13 k-points): 28 s on 16 vCPUs (AMD EPYC).", "HSE06+SOC single point with band energies, 4 runs (6 atoms, 135 k-points): from 3.0 min (bands at 4 k-points) to 3.8 min (bands at 15 k-points) on 16 vCPUs, summing to 14 min.", "Together these used 3.7 vCPU-hours."]}}